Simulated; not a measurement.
{"formula": "ScVCo2Sb2", "space_group": "Pmn2_1", "property": "orbital make-up of the electronic states", "method": {"name": "r²SCAN, with Löwdin's projections of the states", "program": "our DFT code", "known_error": "In our tests on 61 crystals, our DFT code and VASP agreed within 0.05 eV on a centre and 1 point on a share nine times in ten, but another choice of orbitals often changes a share by 10 to 60% of itself, and typically moves a centre by 0.1 eV, or by 0.3 for an early metal's d and 0.7 for a metal's p."}, "notes": ["Our DFT code projects the states on free atoms' orbitals, made orthogonal by Löwdin's method, and our own script averages over energy, so counts and shares are approximate.", "A shell's centre is the mean energy of the middle 80% of its filled states, over all its element's atoms, and its marks are the means around their 10% and 90% points. Its count includes its share of the bonds, so a formally empty shell has one too.", "Energies are from the valence-band top, and states are counted down to −12 eV, or −17 for Sc 3d, V 3d, Sb 5s and Sb 5p. A shell may have gaps between its marks, so its centre is a mean and needn't be a level. Weight in a distant band can pull a mark far out, and the centre too.", "The shares of the highest filled and the lowest empty state are means over any states that are degenerate with them. Those within 0.3 eV can differ, since a flatter band nearby can outweigh that state.", "The rest of the states lies in shells that aren't named, such as most elements' outer s, or in no orbital, as between the atoms. Most metals' empty p shells aren't projected on, so their neighbours' counts and shares take in part of that weight.", "The d shell of Sc is wide enough to take in part of the neighbours' states, so its weight in the filled states can be too high.", "These states are calculated without spin–orbit coupling, which would split Sb 5p."], "caution": "The crystal's structure or ground state is in some doubt; see the notes after the results.", "structure": {"cell": {"a": 4.186, "b": 8.305, "c": 5.901}, "sites": [["Sc", "2a", 0, 0.1247, 0], ["V", "2a", 0, 0.6245, 0.0271], ["Co", "2a", 0, 0.3886, 0.2783], ["Co", "2a", 0, 0.8507, 0.2396], ["Sb", "2a", 0, 0.1278, 0.4988], ["Sb", "2a", 0, 0.6227, 0.5309]], "relaxed_in": "r²SCAN", "starting_structure": "a calculated one from the Open Quantum Materials Database"}, "values": {"filled_shells": {"Sc 3d": {"electrons_per_atom": 2.0, "centre_eV": -1.84, "lower_mark_eV": -6.1, "upper_mark_eV": -0.3}, "V 3d": {"electrons_per_atom": 3.9, "centre_eV": -1.68, "lower_mark_eV": -3.9, "upper_mark_eV": -0.4}, "Co 3d": {"electrons_per_atom": 8.1, "centre_eV": -1.51, "lower_mark_eV": -3.2, "upper_mark_eV": -0.6}, "Sb 5s": {"electrons_per_atom": 1.5, "centre_eV": -10.01, "lower_mark_eV": -10.8, "upper_mark_eV": -7.4}, "Sb 5p": {"electrons_per_atom": 3.8, "centre_eV": -3.49, "lower_mark_eV": -5.3, "upper_mark_eV": -1.0}}, "shares_within_0.3_eV_of_the_valence_band_top_percent": {"Co 3d": 39, "Sc 3d": 23, "V 3d": 19, "Sb 5p": 12, "the rest": 7}, "shares_within_0.3_eV_of_the_conduction_band_bottom_percent": {"V 3d": 65, "Co 3d": 25, "Sb 5p": 5, "Sc 3d": 3, "Sb 5s": 1, "the rest": 2}, "shares_of_the_highest_filled_state_percent": {"Sc 3d": 37, "Co 3d": 24, "V 3d": 23, "Sb 5p": 9, "the rest": 7}, "shares_of_the_lowest_empty_state_percent": {"V 3d": 73, "Co 3d": 21, "Sb 5p": 3, "Sc 3d": 2, "the rest": 1}}, "ground_state": {"method": "r²SCAN", "program": "our DFT code", "energy_above_hull_meV_per_atom": 0, "magnetic_order": "none"}, "notes_on_the_results": {"notes": ["The remaining notes are on the crystal's structure and ground state.", "Without spin–orbit coupling, a narrow gap in r²SCAN of a compound of Sb, Te, Hg or Tl can be too wide as well as too narrow."]}, "run_times": {"this_property": ["Our DFT code, r²SCAN single point with density of states (12 atoms, 140 k-points, 910-point k-mesh for the density of states): 48 s on 16 vCPUs (AMD EPYC)."]}}